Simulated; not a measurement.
{"formula": "La21Fe8Sn7C12", "space_group": "Fm-3m", "property": "a calculation that gave no result", "of": {"calculation": "magnetocrystalline anisotropy", "settings": {"functional": "r2SCAN", "self-consistent": false}}, "method": {"name": "magnetocrystalline anisotropy, for the crystal as relaxed in r²SCAN", "program": "dft"}, "notes": ["The remaining notes are on the crystal's structure and ground state.", "r²SCAN can give a metal moments that are too large, or that the real one lacks, and can choose the wrong order."], "caution": "The crystal's structure or ground state is in some doubt; see the notes after the results.", "structure": {"cell": {"a": 16.553}, "sites": [["La", "4a", 0, 0, 0], ["La", "32f", 0.1354, 0.1354, 0.1354], ["La", "48i", 0.5, 0.1688, 0.1688], ["Fe", "32f", 0.3055, 0.3055, 0.3055], ["Sn", "4b", 0.5, 0.5, 0.5], ["Sn", "24e", 0.2092, 0, 0], ["C", "48g", 0.1097, 0.25, 0.25]], "relaxed_in": "r²SCAN", "starting_structure": "a measured one from the Crystallography Open Database"}, "ground_state": {"method": "r²SCAN", "program": "dft", "energy_above_hull_meV_per_atom": 0, "magnetic_order": "antiferromagnetic"}, "notes_on_the_results": {"notes": ["The anisotropy is not settled, since the spins' response to spin–orbit coupling comes out unstable. An unstable response may be the method's fault, or the calculated collinear order may be no minimum.", "The remaining notes are on the crystal's structure and ground state.", "In its magnetic order, a distortion shifts atoms by up to 0.02 Å, which is averaged out in the structure that is given."]}, "run_times": {"this_calculation": ["r²SCAN single point with force-theorem magnetic anisotropy, stopped by an error, 3 runs (96 atoms, 32 k-points, spin-polarised): 30 min to 1.8 h each on 32 vCPUs, summing to 2.9 h."]}}